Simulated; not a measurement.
{"formula": "Ba(NH3)2(BH4)2", "space_group": "Pnc2", "property": "band gap under pressure", "method": {"name": "r²SCAN+rVV10, from cells of slightly less and more volume with the shape and atoms relaxed, at 0 K", "program": "dft", "known_error": "In our tests of r²SCAN on nine mostly stiff crystals without moments, the gap's dE/d ln V was on average 1.0 eV from the measured one and its dE/dP 7 meV per GPa, though a soft crystal's error per GPa can be many times that."}, "notes": ["Its molecules, chains or layers are only weakly bound to one another, so the modulus, and any slope per GPa, is rough.", "The remaining notes are on the crystal's structure and ground state.", "The gap in r²SCAN+rVV10 is typically 20 to 30% too narrow, by our tests."], "caution": "Some of these results are doubtful; see the notes after them.", "structure": {"cell": {"a": 6.652, "b": 6.598, "c": 8.256}, "sites": [["Ba", "2a", 0, 0, 0.0142], ["B", "4c", 0.2265, 0.2538, 0.2597], ["N", "4c", 0.3136, 0.6999, 0.0123], ["H", "4c", 0.1187, 0.1458, 0.6699], ["H", "4c", 0.1164, 0.1536, 0.3486], ["H", "4c", 0.2667, 0.5661, 0.964], ["H", "4c", 0.333, 0.1393, 0.1818], ["H", "4c", 0.3293, 0.1305, 0.8404], ["H", "4c", 0.3646, 0.6649, 0.125], ["H", "4c", 0.4387, 0.7596, 0.449]], "relaxed_in": "r²SCAN+rVV10", "starting_structure": "a measured one from the Crystallography Open Database"}, "values": {"gap_slope_with_pressure_meV_per_GPa": -30.7, "gap_slope_with_log_volume_eV": 0.51, "least_direct_gap_slope_with_log_volume_eV": 0.51, "hydrostatic_bulk_modulus_GPa": 16.4}, "ground_state": {"method": "r²SCAN+rVV10", "program": "dft", "energy_above_hull_meV_per_atom": 2, "band_gap_eV": 5.84, "magnetic_order": "none"}, "notes_on_the_results": {"notes": ["With 2% less and more volume (steps of 0.02 in ln V), and the shape and atoms relaxed, the pressure changes by +0.35 and −0.31 GPa, which is a bulk modulus of 16.4 GPa. Each 1% of volume changes a by 0.34%, b by 0.26% and c by 0.39%.", "The r²SCAN+rVV10 gap changes by −12 meV when squeezed and by +8 meV when stretched, so dE/d ln V is 0.51 eV and dE/dP is −30.7 meV per GPa.", "The gap stays direct, so the least direct gap has nearly the same slope.", "Its elastic constants didn't settle whether the structure is mechanically stable, and these results are for it with its symmetry kept.", "A slope of under 1 eV in the volume is within the method's error, so even its sign is unsure.", "The remaining notes are on the crystal's structure and ground state.", "Its volume ends 9% smaller than in the measured structure from which it began. The calculation leaves out thermal and zero-point expansion."]}, "run_times": {"this_property": ["r²SCAN+rVV10 relaxation in a fixed cell, 6 runs (38 atoms, 96 k-points): from 16 s (3 steps) to 37 s (8 steps) on 16 vCPUs (AMD EPYC), summing to 2.4 min.", "r²SCAN+rVV10 single point with band energies, 3 runs (38 atoms, 36 k-points): from 11 s to 20 s (both of those: bands at 46 k-points) on 16 vCPUs (AMD EPYC), summing to 46 s.", "Together these used 50 vCPU-minutes."]}}